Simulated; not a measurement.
{"formula": "Tl3NpSe3", "space_group": "P2_1/m", "property": "magnetic ordering temperature, exchange couplings and magnons", "method": {"name": "r²SCAN linear response, with a classical Monte Carlo", "program": "The DFT code and UppASD 6.0.2", "known_error": "Our tests had too few crystals with such spins to give its error."}, "notes": ["These values belong to the calculated collinear order, which may well not be the real one, and another order would have others.", "The spins are turned slightly, with all the electrons free to relax, and the energy is mapped on E = −Σ J e·e over pairs of unit vectors, so a positive J favours parallel spins.", "The response is on a k-mesh of 70 points, with 152 empty bands and a smearing of 0.05 eV.", "The Curie–Weiss temperature is much rougher than an ordering temperature, and can have the wrong sign where couplings compete.", "With the same couplings, quantum spins S would have mean-field and Curie–Weiss temperatures (S + 1)/S times as large as these classical ones.", "The remaining notes are on the crystal's structure and ground state.", "A partly filled 5f shell has several states in r²SCAN, and a calculation can end in one that is up to 0.1 eV per atom above the lowest, with another gap and another ranking of the magnetic orders.", "The ground state's moments on neptunium are the spins alone, without the orbital moments that spin–orbit coupling brings. The real moments on neptunium, and their order, may be quite different, or they may vanish.", "r²SCAN puts the filled 5f levels of neptunium too high and the empty ones too low, so the real gap may be much wider than r²SCAN's.", "r²SCAN+rVV10 can choose the wrong magnetic order, or give one to a crystal that really has none."], "caution": "Some of these results are doubtful; see the notes after them.", "values": {"curie_temperature_K": null}, "structure": {"cell": {"a": 8.832, "b": 4.284, "c": 12.232, "beta": 80.12}, "sites": [["Tl", "2e", 0.097, 0.25, 0.1514], ["Tl", "2e", 0.1909, 0.25, 0.6474], ["Tl", "2e", 0.6764, 0.25, 0.6104], ["Np", "2e", 0.6077, 0.25, 0.1174], ["Se", "2e", 0.1645, 0.25, 0.8981], ["Se", "2e", 0.6231, 0.25, 0.8749], ["Se", "2e", 0.5688, 0.25, 0.3579]], "relaxed_in": "r²SCAN+rVV10", "starting_structure": "a calculated one from the Alexandria database"}, "ground_state": {"method": "r²SCAN+rVV10", "program": "dft", "energy_above_hull_meV_per_atom": 15, "magnetic_order": "ferromagnetic", "kind_of_order_is_decided_in_this_method": false}, "notes_on_the_results": {"notes": ["Because of the f moments of Np, none of the figures below is given as a value.", "In this calculation it is an insulator, with a gap of 0.11 eV. That is judged on a k-mesh, between whose points so narrow a gap may close. Its spins are Np 3.99 μB, with what they induce around them. Spin–orbit coupling is left out, and the functional describes the f moments of Np badly, so what follows may be far from the truth.", "The chief couplings in meV, each with the first atom's number of such neighbours: Np–Np +4.53 (2 at 4.28 Å), −2.01 (2 at 4.28 Å), −0.06 (2 at 7.35 Å), +0.13 (2 at 7.42 Å), +0.10 (2 at 8.57 Å), +0.05 (2 at 9.47 Å).", "All of one atom's couplings add up to: Np +5.35 meV. The model fades them out between 7 and 14 Å, and each sum is of the faded ones, though the chief couplings are given whole.", "Cooled in UppASD, the model ends in another collinear order, 4.0 meV per spin below this order. That gain is 59.9% of the cooled state's energy. In that state the Np–Np pairs at 4.28 Å that are parallel in this order have a mean cosine of 0.00, and the Np–Np pairs at 7.42 Å that are parallel in this order have a mean cosine of −1.00.", "In a classical Monte Carlo (UppASD) the cooled state orders at 15 K, against 52 K in mean field. That state isn't the collinear order that was calculated. Couplings from small turns may not hold so far from the calculated order, so they suggest only that turning some spins would lower it. Its couplings of over a twentieth of the strongest join the spins only into chains. The Monte Carlo's figure then rests on what little holds the order together, and on the shape of the sample that was simulated, so it isn't given as a value. Whether and where the real crystal orders would also depend on quantum fluctuations and on the anisotropy, which is left out. The Curie–Weiss temperature is +21 K for these classical spins.", "In our tests this response put near neighbours' couplings up to about 4 meV too far in favour of the order that it started from. With couplings as weak as these, that can decide whether the order is stable, and raise its temperature and its magnons' energies and speeds.", "The remaining notes are on the crystal's structure and ground state.", "The crystal's relaxation moved far from the starting structure.", "The magnetic order is undecided, since the lowest states are too close to rank with confidence.", "The magnetic order is in doubt, since the runs that ranked the orders may have filled the orbitals differently."]}, "run_times": {"this_property": ["r²SCAN single point (14 atoms, 36 k-points, spin-polarised, light settings): 81 s on 4 vCPUs (Intel Xeon).", "r²SCAN single point with exchange couplings (14 atoms, 70 k-points, spin-polarised): 8.9 min on 32 vCPUs (Intel Xeon).", "UppASD, classical Heisenberg Monte Carlo temperature scan with the model's ground state (2 spins and 48 couplings per cell, supercells of some thousands of spins): 38 s on 16 vCPUs (AMD EPYC).", "Together these used 5.0 vCPU-hours."]}}